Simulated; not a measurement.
{"formula": "CoSb2O6", "space_group": "P4_2/mnm", "property": "sound speeds, the Debye temperature, and rough estimates of the thermal conductivity", "method": {"name": "Christoffel's equation for sound, starting from the crystal as relaxed in BEEF-vdW", "program": "VASP 6.6.1", "in_general": "The elastic constants, from strained cells in the ground state's own method, give the speeds and the Debye temperature. Cahill's model gives the conductivity of a glass, and Slack's formula a rough one for the crystal, with no scattering calculated and the anharmonicity guessed from Poisson's ratio. In our test on 51 measured crystals, with r²SCAN's elastic constants, Slack's was typically off by a factor of 2.6, either way. The ground state's own program gives the stresses. Our own scripts fit the elastic constants to them, and apply the published formulas.", "caveats": ["The ground state's runs didn't search the filling of the open d or f shell, so a state of lower energy, perhaps with a gap, may have been missed."]}, "structure": {"cell": {"a": 4.743, "c": 9.5}, "sites": [["Co", "2a", 0, 0, 0], ["Sb", "4e", 0, 0, 0.3323], ["O", "4f", 0.3083, 0.3083, 0], ["O", "8j", 0.3036, 0.3036, 0.3291]], "relaxed_in": "BEEF-vdW", "starting_structure": "a measured one from the Crystallography Open Database"}, "values": {"longitudinal_sound_speed_of_a_polycrystal_in_km/s": null, "shear_sound_speed_of_a_polycrystal_in_km/s": null, "Debye_mean_of_the_sound_speeds_in_km/s": null, "highest_sound_speed_in_any_direction_in_km/s": null, "lowest_sound_speed_in_any_direction_in_km/s": null, "acoustic_impedance_of_a_polycrystal_in_MRayl": null, "Debye_temperature_from_the_elastic_constants_in_K": null, "least_lattice_thermal_conductivity_at_300_K_by_Cahill's_model_in_W/(m_K)": null, "lattice_thermal_conductivity_at_300_K_by_Slack's_formula_in_W/(m_K)": null}, "notes_on_the_results": {"notes": ["Sound, from the elastic constants by VASP's BEEF-vdW: not settled, since a strained cell's calculation failed."]}, "run_times": {"this_calculation": ["The learned potential PET-OMat, finite-difference Hessian to precondition DFT's relaxation, 6 runs (36 atoms): 15 to 16 s each on 4 vCPUs (Intel Xeon), summing to 91 s.", "VASP, BEEF-vdW relaxation in a fixed cell for the elastic constants, 5 runs (36 atoms, 396 k-points, spin-polarised): from 3.1 h to 8.6 h (both of those: 4 steps) on 32 vCPUs, summing to 26 h.", "VASP, BEEF-vdW relaxation in a fixed cell for the elastic constants, unfinished (36 atoms, 396 k-points, spin-polarised): 10 h on 32 vCPUs (AMD EPYC).", "Together these used 1137 vCPU-hours."]}}